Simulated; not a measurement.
{"formula": "V3Cr3Mn2", "space_group": "Pmmm", "property": "orbital make-up of the electronic states", "method": {"name": "r²SCAN, with Löwdin's projections of the states", "program": "our DFT code", "known_error": "In our tests on 61 crystals, our DFT code and VASP agreed within 0.05 eV on a centre and 1 point on a share nine times in ten, but another choice of orbitals often changes a share by 10 to 60% of itself, and typically moves a centre by 0.1 eV, or by 0.3 for an early metal's d and 0.7 for a metal's p."}, "notes": ["Our DFT code projects the states on free atoms' orbitals, made orthogonal by Löwdin's method, and our own script averages over energy, so counts and shares are approximate.", "A shell's centre is the mean energy of the middle 80% of its filled states, over all its element's atoms, and its marks are the means around their 10% and 90% points. Its count includes its share of the bonds, so a formally empty shell has one too.", "Energies are from the Fermi level, and states are counted down to −12 eV, or −17 for V 3d and Cr 3d. A shell may have gaps between its marks, so its centre is a mean and needn't be a level. Weight in a distant band can pull a mark far out, and the centre too.", "Densities of states are of both spins, and are converged to about 5%, except beside narrow peaks and in dips. Those at the Fermi level are averaged over about 0.1 eV, so beside a steep edge they take in its tail.", "The rest of the states lies in shells that aren't named, such as most elements' outer s, or in no orbital, as between the atoms. Most metals' empty p shells aren't projected on, so their neighbours' counts and shares take in part of that weight.", "The remaining notes are on the crystal's structure and ground state.", "r²SCAN puts the magnetic metals Cr, Fe and Co too low in energy beside many of their compounds, so one that has been made can seem unstable, most of all where that element is among its competing phases.", "r²SCAN can give a metal moments that are too large, or that the real one lacks, and can choose the wrong order.", "r²SCAN's large moments on V or Cr made several metals' volumes over 5% too large in our tests."], "structure": {"cell": {"a": 4.17, "b": 4.187, "c": 5.94}, "sites": [["V", "1a", 0, 0, 0], ["V", "1c", 0, 0, 0.5], ["V", "1f", 0.5, 0.5, 0], ["Cr", "1h", 0.5, 0.5, 0.5], ["Cr", "2r", 0, 0.5, 0.2508], ["Mn", "2s", 0.5, 0, 0.2495]], "relaxed_in": "r²SCAN", "starting_structure": "a calculated one from the Alexandria database"}, "values": {"filled_shells": {"V 3d": {"electrons_per_atom": 3.9, "centre_eV": -1.73, "lower_mark_eV": -3.5, "upper_mark_eV": -0.5}, "Cr 3d": {"electrons_per_atom": 5.1, "centre_eV": -2.0, "lower_mark_eV": -3.5, "upper_mark_eV": -0.8}, "Mn 3d": {"electrons_per_atom": 5.8, "centre_eV": -2.44, "lower_mark_eV": -3.6, "upper_mark_eV": -0.9}}, "states_at_the_fermi_level_per_eV_per_atom": 0.49, "mean_states_per_eV_per_atom_in_ranges_from_the_fermi_level": {"−1.5 to 0 eV": 1.29, "−0.3 to 0 eV": 0.48, "0 to 0.3 eV": 0.43, "0 to 1.5 eV": 0.66}, "shares_at_the_fermi_level_percent": {"V 3d": 48, "Cr 3d": 18, "Mn 3d": 15, "the rest": 20}, "states_at_the_fermi_level_per_eV_per_atom_of_its_element": {"V 3d": 0.62, "Cr 3d": 0.23, "Mn 3d": 0.28}}, "ground_state": {"method": "r²SCAN", "program": "our DFT code", "energy_above_hull_meV_per_atom": 21, "magnetic_order": "ferrimagnetic"}, "notes_on_the_results": {"notes": ["Within 1.5 eV of the Fermi level the density of states, per eV and atom and averaged over about 0.1 eV, is highest (1.91) at −1.15 eV. Within 1.5 eV of the Fermi level it is lowest (0.24) at +0.40 eV."]}, "run_times": {"this_property": ["Our DFT code, r²SCAN single point with density of states (8 atoms, 486 k-points, 2,816-point k-mesh for the density of states, spin-polarised): 53 s on 16 vCPUs (AMD EPYC)."]}}